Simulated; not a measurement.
{"formula": "Mg3FeAl12Si4O24(BO3)4", "space_group": "Pm", "property": "Bader charges", "method": {"name": "r²SCAN+U (U = 2.5 eV on Fe), with Bader's analysis of the density", "program": "our DFT code", "known_error": "In our tests on over 100 crystals, our DFT code's and VASP's mean charges of an element differed by 0.01 e in the median, and by about 0.3 e at most, in perchlorates, where our DFT code's match a calculation with all the electrons."}, "notes": ["Sites are numbered by element in the order of the structure's list, and are given only where an element's atoms differ by 0.05 e or more.", "A Bader charge is not an oxidation state: in a salt it's usually smaller, and in an alloy it also counts how the atoms share the space.", "Our own script averages the atoms' charges, and gives any maximum of the density on a bond between two like atoms of a non-metal or metalloid to those atoms.", "The remaining notes are on the crystal's structure and ground state.", "In our tests on oxides, the gap in r²SCAN with a U missed measured ones by 0.5 eV on average, and was about as often too wide as too narrow.", "r²SCAN+U can choose the wrong magnetic order, or give one to a crystal that really has none."], "structure": {"cell": {"a": 10.348, "b": 5.759, "c": 11.003, "beta": 90.19}, "sites": [["Mg", "1a", 0.0004, 0, -0.0007], ["Mg", "1a", 0.3147, 0, 0.5004], ["Mg", "1b", 0.4995, 0.5, 0.9381], ["Fe", "1b", 0.8077, 0.5, 0.4364], ["Al", "1a", 0.1339, 0, 0.7716], ["Al", "1a", 0.1821, 0, 0.2712], ["Al", "1b", 0.6344, 0.5, 0.1651], ["Al", "1b", 0.6811, 0.5, 0.6694], ["Al", "2c", 0.4085, 0.2498, 0.2195], ["Al", "2c", 0.4069, 0.2499, 0.7199], ["Al", "2c", 0.909, 0.2499, 0.2171], ["Al", "2c", 0.9075, 0.2497, 0.7191], ["Si", "1a", 0.3415, 0, 0.9564], ["Si", "1a", 0.975, 0, 0.4552], ["Si", "1b", 0.4709, 0.5, 0.4833], ["Si", "1b", 0.8414, 0.5, 0.9817], ["B", "1a", 0.6576, 0, 0.2197], ["B", "1a", 0.6582, 0, 0.7205], ["B", "1b", 0.1562, 0.5, 0.7187], ["B", "1b", 0.1598, 0.5, 0.2177], ["O", "1a", 0.0276, 0, 0.195], ["O", "1a", 0.1335, 0, 0.4308], ["O", "1a", 0.183, 0, 0.9312], ["O", "1a", 0.2887, 0, 0.6975], ["O", "1a", 0.3618, 0, 0.3197], ["O", "1a", 0.3826, 0, 0.0995], ["O", "1a", 0.5282, 0, 0.7164], ["O", "1a", 0.7874, 0, 0.215], ["O", "1a", 0.9327, 0, 0.5979], ["O", "1a", 0.9548, 0, 0.8186], ["O", "1b", 0.03, 0.5, 0.2198], ["O", "1b", 0.2861, 0.5, 0.723], ["O", "1b", 0.4334, 0.5, 0.3396], ["O", "1b", 0.4551, 0.5, 0.1192], ["O", "1b", 0.5256, 0.5, 0.7425], ["O", "1b", 0.629, 0.5, 0.5105], ["O", "1b", 0.6827, 0.5, 0.0057], ["O", "1b", 0.7908, 0.5, 0.2361], ["O", "1b", 0.8602, 0.5, 0.6215], ["O", "1b", 0.8821, 0.5, 0.839], ["O", "2c", 0.0882, 0.295, 0.7177], ["O", "2c", 0.228, 0.2951, 0.2177], ["O", "2c", 0.4, 0.2276, 0.8905], ["O", "2c", 0.413, 0.2724, 0.5491], ["O", "2c", 0.5893, 0.2051, 0.2207], ["O", "2c", 0.7265, 0.2045, 0.7214], ["O", "2c", 0.9004, 0.2715, 0.0467], ["O", "2c", 0.9184, 0.228, 0.3873]], "relaxed_in": "r²SCAN+U (U = 2.5 eV on Fe)", "starting_structure": "a calculated one from the Materials Project"}, "values": {"mean_charges_e": {"Mg": 1.77, "Fe": 1.49, "Al": 2.59, "Si": 3.33, "B": 2.43, "O": -1.69}, "charges_of_unlike_sites_e": {"O1": -1.71, "O2": -1.71, "O3": -1.71, "O4": -1.71, "O5": -1.71, "O6": -1.7, "O7": -1.68, "O8": -1.68, "O9": -1.7, "O10": -1.71, "O11": -1.68, "O12": -1.68, "O13": -1.7, "O14": -1.71, "O15": -1.71, "O16": -1.65, "O17": -1.71, "O18": -1.68, "O19": -1.66, "O20": -1.7, "O21": -1.69, "O22": -1.69, "O23": -1.7, "O24": -1.7, "O25": -1.69, "O26": -1.69, "O27": -1.7, "O28": -1.64}, "mean_basin_volumes_Å3": {"Mg": 5.0, "Fe": 11.5, "Al": 3.3, "Si": 2.8, "B": 1.6, "O": 15.2}}, "ground_state": {"method": "r²SCAN+U", "program": "our DFT code", "energy_above_hull_meV_per_atom": 0, "magnetic_order": "antiferromagnetic"}, "notes_on_the_results": {"notes": ["The basins leave out 4% of the cell, where the density is under 0.001 electrons per bohr³."]}, "run_times": {"this_property": ["Our DFT code, r²SCAN+U single point with Bader charges (120 atoms, 32 k-points, spin-polarised): 12 min on 16 vCPUs (AMD EPYC)."]}}